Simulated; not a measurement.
{"formula": "In3GaO6", "space_group": "R-3", "property": "electric field gradients and quadrupole couplings", "method": {"name": "r²SCAN", "program": "dft", "known_error": "In our tests on 74 crystals, 83 quadrupole couplings of various elements lay typically 10% from the measured ones, and within 25% four times in five, though small ones can be far off."}, "notes": ["The gradients are for atoms at rest. Vzz is the tensor's principal value of largest size. A coupling is the size of eQVzz/h, for the isotope's tabulated quadrupole moment Q (Stone, IAEA, INDC(NDS)-0833, 2021). A site's number counts its element's sites in the structure's order.", "Spin–orbit coupling is left out, which can move the gradients at and beside In. In our tests it moved some heavy elements' by next to nothing, and Bi's in Bi₂Se₃ by over half.", "The remaining notes are on the crystal's structure and ground state.", "The gap of an oxide of Zn, Cd, In or tetravalent Sn in r²SCAN is often half the real one."], "caution": "Some of these results are doubtful; see the notes after them.", "values": {"sites": {"In": {"Vzz_1e21_V_per_m2": -5.52, "asymmetry": 0.51, "isotope": "115In", "quadrupole_coupling_size_MHz": 103, "highest_NQR_line_MHz": 16.8}, "Ga1": {"Vzz_1e21_V_per_m2": -1.37, "asymmetry": 0.0, "Vzz_axis": "along c", "isotope": "69Ga", "quadrupole_coupling_size_MHz": 5.65, "highest_NQR_line_MHz": 2.82}, "Ga2": {"Vzz_1e21_V_per_m2": 2.25, "asymmetry": 0.0, "Vzz_axis": "along c", "isotope": "69Ga", "quadrupole_coupling_size_MHz": 9.32, "highest_NQR_line_MHz": 4.66}, "O1": {"Vzz_1e21_V_per_m2": 2.44, "asymmetry": 0.91, "isotope": "17O", "quadrupole_coupling_size_MHz": 1.51, "highest_NQR_line_MHz": 0.405}, "O2": {"Vzz_1e21_V_per_m2": -3.03, "asymmetry": 0.58, "isotope": "17O", "quadrupole_coupling_size_MHz": 1.88, "highest_NQR_line_MHz": 0.532}}}, "structure": {"cell": {"a": 8.94, "c": 10.577}, "sites": [["In", "18f", 0.0426, 0.2667, 0.2067], ["Ga", "3a", 0, 0, 0], ["Ga", "3b", 0, 0, 0.5], ["O", "18f", 0.0241, 0.2036, 0.4026], ["O", "18f", 0.0267, 0.185, 0.883]], "relaxed_in": "r²SCAN", "starting_structure": "a calculated one from the Alexandria database"}, "ground_state": {"method": "r²SCAN", "program": "dft", "energy_above_hull_meV_per_atom": 20, "magnetic_order": "none"}, "notes_on_the_results": {"notes": ["By Löwdin's projections, Ga1's p orbital along the axis of Vzz holds 0.44 electrons, and the two across it 0.43 each on average; Ga2's p orbital along the axis of Vzz holds 0.42 electrons, and the two across it 0.43 each on average. These counts move charge from anions to cations, so they compare only between sites with like neighbours, and to about 0.03 electron. So small an imbalance says little about the gradient.", "Where the asymmetry is near 1, Vzz's sign and axis say little."]}, "run_times": {"this_property": ["r²SCAN single point with electric field gradients (20 atoms, 196 k-points): 4 s on 16 vCPUs (AMD EPYC).", "r²SCAN single point (20 atoms, 196 k-points): 5 s on 16 vCPUs (AMD EPYC).", "Together these used 2.4 vCPU-minutes."]}}